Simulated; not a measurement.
{"formula": "Ce3Ti2N6", "space_group": "I4/mmm", "property": "magnetic ordering temperature, exchange couplings and magnons", "method": {"name": "r²SCAN fit to collinear orders' energies, with a classical Monte Carlo", "program": "The DFT code and UppASD 6.0.2", "known_error": "Our tests had too few crystals with such spins to give its error."}, "notes": ["The couplings are from the energies of collinear orders, with the relaxed crystal held. 11 runs were made, in cells of up to 22 atoms. The k-meshes have 64 to 128 points.", "The Curie–Weiss temperature is much rougher than an ordering temperature, and can have the wrong sign where couplings compete.", "With the same couplings, quantum spins S would have mean-field and Curie–Weiss temperatures (S + 1)/S times as large as these classical ones.", "An element's sites are numbered as they come in the structure.", "The remaining notes are on the crystal's structure and ground state.", "r²SCAN leaves the 4f electron of trivalent Ce at the Fermi level, which can make an insulator a metal. A partly filled 4f shell has several states in r²SCAN, and a calculation can end in one that is up to 0.1 eV per atom above the lowest.", "Beside the open 4f shell of trivalent Ce, Eu or Yb, the gap in r²SCAN usually opens at the 4f levels, and was 4 to 8 times too narrow in our tests on five oxides.", "r²SCAN can choose the wrong magnetic order, or give one to a crystal that really has none."], "caution": "Some of these results are doubtful; see the notes after them.", "values": {"neel_temperature_K": null}, "structure": {"cell": {"a": 3.921, "c": 19.418}, "sites": [["Ce", "2a", 0, 0, 0], ["Ce", "4e", 0, 0, 0.1802], ["Ti", "4e", 0, 0, 0.4005], ["N", "4e", 0, 0, 0.3021], ["N", "8g", 0, 0.5, 0.0787]], "relaxed_in": "r²SCAN", "starting_structure": "a calculated one, made by putting other elements into a structure from the Materials Project or the Crystallography Open Database and relaxing it with the learned potential PET-OMat"}, "ground_state": {"method": "r²SCAN", "program": "dft", "energy_above_hull_meV_per_atom": 0, "magnetic_order": "antiferromagnetic"}, "notes_on_the_results": {"notes": ["The fit is too poor for any of the figures below to be given as a value. Such a misfit comes from couplings of more than two spins, from orbitals that are filled differently in different orders, or from longer couplings than could be fitted.", "They are fitted to E = −Σ J e·e over pairs of unit vectors, so a positive J favours parallel spins. There are 4 couplings, out to 7.0 Å, which take in those of longer bonds. Of the couplings, 3 are too small to tell from none, and taken as none. The fit has no separate term for one bond within that reach, at 6.77 Å, so its coupling is either missing or taken in by others. The model lacks a coupling between spins two steps apart along a row of neighbours, at 7.8 Å, which no order in a merely doubled cell can show. The fit misses the energies by 2.1 meV per spin, where those energies span 10 meV per spin. The spins are Ce2 1.0 μB, by the orders' net moments. Spin–orbit coupling is left out, and the functional describes the f moments of Ce badly, so what follows may be far from the truth.", "The chief couplings in meV, each with the first atom's number of such neighbours and how their spins lie: Ce2–Ce2 −4.75 (1 at 7.00 Å, opposed).", "All of one atom's couplings add up to: Ce2 +4.75 meV. In such a sum each counts as positive where it favours this order. In the model, parallel spins lie 4.8 meV per spin above this order, with the structure held.", "In the model this order is stable against every small turn, so no spiral, canting or other order lies lower.", "In a classical Monte Carlo (UppASD) it is disordered even at a twenty-fifth of the 18 K of mean field, so no ordering temperature or magnons are given. Its couplings of over a twentieth of the strongest join the spins only into small groups. The Curie–Weiss temperature is −18 K for these classical spins."]}, "run_times": {"this_property": ["r²SCAN single point, 8 runs (spin-polarised): from 17 s (11 atoms, 128 k-points) to 57 s (22 atoms, 64 k-points) on 4 vCPUs (Intel Xeon), summing to 5.5 min.", "r²SCAN single point, 3 runs (22 atoms, 80 k-points, spin-polarised): 31 to 39 s each on 16 vCPUs (Intel Xeon), summing to 1.7 min.", "UppASD, classical Heisenberg Monte Carlo temperature scan with the model's ground state and spin waves (4 spins and 2 couplings per cell, supercells of some thousands of spins): 8 s on 16 vCPUs (AMD EPYC).", "Together these used 51 vCPU-minutes."]}}